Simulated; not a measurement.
{"title": "The residual resistivity of Cu (fcc) with Ag on sites of Cu, 5.8 for each 100 of all its sites", "composition, at.%": {"Cu": 94.2, "Ag": 5.8}, "the perfect crystal": "Cu (fcc), Fm-3m (225)", "series": ["The residual resistivity of Cu (fcc) with Ag on sites of Cu", "The residual resistivity of Cu (fcc) with defects, about 6 for each 100 of all the crystal's sites", "The residual resistivity of metals with Ag on sites of the host, about 6 for each 100 of all the crystal's sites"], "method": "The Kubo–Greenwood formula, summed by our own script on the levels and velocities of plane-wave PAW DFT in VASP 6.6.1, in r²SCAN, PBEsol and LDA, all on structures that PBEsol relaxed at 400 eV on 2×2×2 k-points. Each method has one self-consistent run on each cell, on 8 other inequivalent k-points, at 400 eV, with a Gaussian smearing of 0.1 eV and the PBE PAW datasets Cu and Ag. The runs have no spin, and no moments were tried. A periodic cell conducts perfectly by itself, so each one's conductivity, as a mean over directions, was summed with an added scattering rate η of 0.1 to 0.5 eV (a Lorentzian's half width), and fitted to 1/(ρ + aη) + cη. The result is the cells' mean ρ, and the extrapolation is our own. The atoms are at rest, so it leaves out phonons, as well as grain boundaries, surfaces, spin–orbit coupling and localisation beyond the cell.", "structures found by": "Three supercells of different shapes each had 208 Cu sites. In each, 12 random Cu atoms were replaced by Ag. Each cell was shaken and relaxed on the learned potential PET-MAD, and PBEsol then relaxed its atoms and its cell. The disorder is frozen in, and wasn't annealed. We didn't calculate whether the crystal would hold so much, or would hold it in this form, so a real film may instead have other defects, clusters or a second phase.", "our tests": "We compared about 680 of our results with about 3 defects for each 100 sites, in PBEsol, with the dilute limit by another method and program, which they needn't match exactly. In hosts with ample carriers, about 530 defects with no spin gave a median of 0.99 times that limit, with four fifths between 0.78 and 1.22 times, and all between 0.3 and 2.5. Another 70 weak scatterers, whose limit is under 5 µΩ·cm, gave 0.8 to 2.3 times, and 34 that were run with spin 0.2 to 1.9. In semimetals and other hosts with few carriers, 46 gave 0.1 to 3.3 times. That leaves out the cases that we call unresolved and ten whose guests lay in another place, and no larger amount was compared. The functionals share these errors, so their spread is no bound on them.", "lab check": "This method narrowly passed its lab check on crystals. r²SCAN (or PBEsol, for three with moments) was off by a factor of 1.32 on average, where our limit for passing is 1.35, against the measured residual resistivities of 21 crystals with 2 to 26% of vacancies or solutes. It gave 0.6 to 1.3 times the measured value, but 3.5 times for one nitride whose perfect crystal is unstable. It put in the right order all ten pairs that differ only in amount, and whose measured values differ by over 20%. None had interstitials or exchanged atoms, and none was of NiAl, TiN, Ru, Mo, Rh or Ir.", "results": {"r²SCAN": {"the residual resistivity, in µΩ·cm": 0.48, "the same from each cell alone, µΩ·cm": [0.42, 0.53, 0.5], "the same from η of 0.2 to 0.6 eV, µΩ·cm": 0.51, "the same for the perfect crystal, which should give zero, µΩ·cm": 0.0, "states at the Fermi level, per eV and atom": 0.29, "the perfect crystal's states there": 0.29}, "PBEsol": {"the residual resistivity, in µΩ·cm": 0.5, "the same from each cell alone, µΩ·cm": [0.44, 0.56, 0.51], "the same from η of 0.2 to 0.6 eV, µΩ·cm": 0.53, "the same for the perfect crystal, which should give zero, µΩ·cm": 0.0, "states at the Fermi level, per eV and atom": 0.31, "the perfect crystal's states there": 0.31}, "LDA": {"the residual resistivity, in µΩ·cm": 0.5, "the same from each cell alone, µΩ·cm": [0.46, 0.54, 0.51], "the same from η of 0.2 to 0.6 eV, µΩ·cm": 0.53, "the same for the perfect crystal, which should give zero, µΩ·cm": 0.0, "states at the Fermi level, per eV and atom": 0.3, "the perfect crystal's states there": 0.31}}, "the methods' range, as % of their mean": 4, "the resistivity over the number of defects for each 100 of all the sites, µΩ·cm": {"r²SCAN": 0.083, "PBEsol": 0.087, "LDA": 0.087}, "each element's rough share of the states at the Fermi level within the atoms' spheres, in r²SCAN, %": {"Cu": 95, "Ag": 5}, "the relaxed cells, in PBEsol": {"density, g/cm³": 9.42, "the perfect crystal's density, g/cm³": 9.37, "swelling over the perfect crystal with as many sites, % by volume (unsure by 0.5 points or more)": 3.4, "the largest principal strain of any cell against the perfect crystal, at equal volumes, % (unsure by up to 2 points)": 1.9, "rms move of the atoms from their sites, Å": 0.06, "shortest and typical distance from an atom of the first element to the nearest of the second, Å": {"Ag–Ag": [2.63, 3.26], "Ag–Cu": [2.52, 2.56], "Cu–Cu": [2.43, 2.49]}}, "the first cell": {"vectors, Å": [[3.593, -8.984, 8.993], [3.588, -7.191, -10.794], [12.591, 5.402, 0.005]], "atoms, Å": [["Cu", 16.18, -3.59, -8.98], ["Cu", 16.17, -5.39, -7.2], ["Cu", 16.19, -7.17, -5.42], ["Cu", 14.42, -10.79, -3.6], ["Cu", 16.2, -8.93, -3.65], ["Cu", 17.99, -7.17, -3.63], ["Cu", 14.39, -12.64, -1.82], ["Cu", 18.02, -8.94, -1.81], ["Cu", 10.82, -5.41, -9.0], ["Cu", 12.6, -3.64, -8.96], ["Cu", 14.43, -1.81, -8.94], ["Cu", 8.93, -8.96, -7.27], ["Cu", 10.83, -7.2, -7.24], ["Cu", 12.6, -5.42, -7.19], ["Cu", 14.37, -3.62, -7.2], ["Cu", 8.95, -10.79, -5.37], ["Cu", 10.78, -8.95, -5.34], ["Cu", 12.59, -7.19, -5.39], ["Cu", 14.38, -5.4, -5.4], ["Cu", 16.14, -3.61, -5.44], ["Cu", 8.96, -12.62, -3.6], ["Cu", 10.73, -10.8, -3.54], ["Cu", 12.59, -8.93, -3.56], ["Cu", 14.38, -7.17, -3.6], ["Cu", 16.15, -5.43, -3.61], ["Cu", 8.93, -14.41, -1.82], ["Cu", 10.75, -12.65, -1.85], ["Cu", 12.63, -10.79, -1.87], ["Cu", 14.37, -8.96, -1.85], ["Cu", 16.24, -7.18, -1.83], ["Cu", 14.39, -10.76, -0.01], ["Cu", 16.26, -8.96, 0.06], ["Cu", 18.0, -7.17, 0.03], ["Cu", 5.34, -7.2, -9.01], ["Cu", 7.15, -5.43, -9.06], ["Cu", 9.04, -3.65, -9.08], ["Cu", 5.38, -8.98, -7.19], ["Cu", 7.12, -7.15, -7.25], ["Cu", 9.04, -5.38, -7.26], ["Cu", 10.84, -3.64, -7.2], ["Cu", 12.59, -1.81, -7.2], ["Cu", 14.41, 0.01, -7.15], ["Cu", 5.39, -10.84, -5.47], ["Cu", 7.18, -9.03, -5.46], ["Cu", 10.85, -5.37, -5.39], ["Cu", 12.61, -3.61, -5.4], ["Cu", 14.37, -1.83, -5.43], ["Cu", 7.2, -10.84, -3.63], ["Cu", 8.94, -9.0, -3.56], ["Cu", 10.81, -7.14, -3.57], ["Cu", 12.6, -5.37, -3.6], ["Cu", 14.4, -3.6, -3.62], ["Cu", 7.16, -12.59, -1.82], ["Cu", 8.9, -10.8, -1.85], ["Cu", 10.76, -8.91, -1.86], ["Cu", 12.56, -7.13, -1.83], ["Cu", 14.39, -5.34, -1.83], ["Cu", 16.17, -3.61, -1.76], ["Cu", 7.14, -14.39, 0.0], ["Cu", 8.88, -12.63, -0.05], ["Cu", 12.58, -8.94, -0.06], ["Cu", 16.24, -5.34, 0.02], ["Cu", 14.45, -8.96, 1.85], ["Cu", 16.25, -7.14, 1.86], ["Cu", 3.58, -7.22, -7.19], ["Cu", 5.3, -5.44, -7.22], ["Cu", 5.38, -7.17, -5.43], ["Cu", 7.1, -5.41, -5.33], ["Cu", 9.03, -3.66, -5.32], ["Cu", 10.87, -1.82, -5.35], ["Cu", 12.58, 0.01, -5.42], ["Cu", 7.17, -7.14, -3.52], ["Cu", 8.99, -5.35, -3.53], ["Cu", 10.81, -3.62, -3.58], ["Cu", 12.57, -1.85, -3.57], ["Cu", 5.41, -10.83, -1.76], ["Cu", 7.21, -8.98, -1.76], ["Cu", 8.98, -7.16, -1.79], ["Cu", 10.79, -5.39, -1.78], ["Cu", 12.58, -3.61, -1.79], ["Cu", 14.38, -1.89, -1.78], ["Cu", 7.2, -10.78, 0.01], ["Cu", 8.94, -8.92, 0.0], ["Cu", 10.79, -7.18, 0.0], ["Cu", 12.55, -5.35, 0.02], ["Cu", 14.38, -3.61, 0.03], ["Cu", 7.19, -12.57, 1.81], ["Cu", 8.91, -10.72, 1.85], ["Cu", 10.74, -8.92, 1.84], ["Cu", 12.56, -7.18, 1.84], ["Cu", 14.39, -5.33, 1.86], ["Cu", 16.19, -3.59, 1.82], ["Cu", 12.61, -8.92, 3.65], ["Cu", 14.4, -7.15, 3.59], ["Cu", 16.2, -5.35, 3.61], ["Cu", 3.61, -5.39, -5.41], ["Cu", 5.31, -3.58, -5.34], ["Cu", 7.14, -1.75, -5.31], ["Cu", 3.58, -7.21, -3.6], ["Cu", 5.35, -5.4, -3.57], ["Cu", 7.17, -3.62, -3.62], ["Cu", 9.04, -1.8, -3.64], ["Cu", 10.82, 0.01, -3.61], ["Cu", 12.55, 1.87, -3.61], ["Cu", 5.39, -7.16, -1.75], ["Cu", 7.17, -5.35, -1.77], ["Cu", 9.02, -3.62, -1.78], ["Cu", 10.78, -1.81, -1.8], ["Cu", 12.5, 0.0, -1.79], ["Cu", 5.42, -8.98, 0.0], ["Cu", 7.17, -7.17, -0.01], ["Cu", 8.99, -5.4, 0.0], ["Cu", 10.78, -3.6, 0.01], ["Cu", 12.54, -1.85, 0.01], ["Cu", 5.42, -10.75, 1.8], ["Cu", 7.18, -8.95, 1.8], ["Cu", 8.98, -7.18, 1.79], ["Cu", 10.79, -5.4, 1.8], ["Cu", 12.58, -3.6, 1.81], ["Cu", 14.37, -1.85, 1.84], ["Cu", 7.17, -10.74, 3.61], ["Cu", 8.96, -8.94, 3.62], ["Cu", 10.79, -7.17, 3.61], ["Cu", 12.59, -5.39, 3.6], ["Cu", 14.38, -3.58, 3.62], ["Cu", 12.63, -7.18, 5.39], ["Cu", 14.38, -5.36, 5.38], ["Cu", 16.19, -3.58, 5.38], ["Cu", 5.42, -12.52, 3.58], ["Cu", 3.6, -3.54, -3.56], ["Cu", 5.34, -1.75, -3.61], ["Cu", 7.2, 0.07, -3.62], ["Cu", 3.65, -5.4, -1.78], ["Cu", 5.36, -3.6, -1.78], ["Cu", 9.07, 0.05, -1.81], ["Cu", 10.82, 1.82, -1.81], ["Cu", 12.58, 3.63, -1.81], ["Cu", 3.62, -7.25, 0.02], ["Cu", 5.37, -5.39, 0.02], ["Cu", 7.19, -3.62, 0.06], ["Cu", 9.05, -1.78, 0.04], ["Cu", 10.81, 0.01, 0.02], ["Cu", 12.56, 1.84, 0.01], ["Cu", 5.39, -7.2, 1.8], ["Cu", 7.18, -5.44, 1.76], ["Cu", 9.04, -3.6, 1.77], ["Cu", 10.81, -1.79, 1.81], ["Cu", 12.55, 0.0, 1.84], ["Cu", 5.39, -8.97, 3.6], ["Cu", 7.17, -7.18, 3.6], ["Cu", 9.02, -5.46, 3.56], ["Cu", 10.82, -3.6, 3.57], ["Cu", 12.59, -1.8, 3.61], ["Cu", 14.39, -0.01, 3.57], ["Cu", 5.39, -10.75, 5.39], ["Cu", 7.16, -8.96, 5.4], ["Cu", 8.98, -7.17, 5.41], ["Cu", 10.84, -5.45, 5.4], ["Cu", 12.58, -3.59, 5.4], ["Cu", 14.39, -1.78, 5.38], ["Cu", 10.81, -7.21, 7.19], ["Cu", 12.62, -5.43, 7.16], ["Cu", 14.42, -3.58, 7.14], ["Cu", 1.78, -3.5, -1.79], ["Cu", 3.59, -1.75, -1.79], ["Cu", 5.36, 0.05, -1.8], ["Cu", 3.59, -3.54, -0.01], ["Cu", 5.35, -1.76, 0.03], ["Cu", 7.22, 0.06, 0.02], ["Cu", 9.03, 1.81, -0.01], ["Cu", 10.84, 3.57, 0.01], ["Cu", 3.61, -5.41, 1.83], ["Cu", 5.33, -3.59, 1.74], ["Cu", 7.2, -1.74, 1.73], ["Cu", 9.03, 0.02, 1.78], ["Cu", 10.8, 1.8, 1.81], ["Cu", 3.58, -7.21, 3.59], ["Cu", 5.35, -5.45, 3.6], ["Cu", 9.04, -1.74, 3.56], ["Cu", 10.8, 0.02, 3.61], ["Cu", 5.36, -7.21, 5.4], ["Cu", 7.14, -5.46, 5.44], ["Cu", 10.83, -1.75, 5.4], ["Cu", 5.36, -8.99, 7.19], ["Cu", 7.15, -7.22, 7.2], ["Cu", 8.99, -5.47, 7.24], ["Cu", 1.77, -1.78, 0.01], ["Cu", 3.56, 0.0, 0.0], ["Cu", 5.39, 1.76, 0.0], ["Cu", 1.79, -3.56, 1.84], ["Cu", 3.56, -1.77, 1.79], ["Cu", 5.39, 0.02, 1.79], ["Cu", 3.61, -3.61, 3.58], ["Cu", 3.59, -5.41, 5.37], ["Cu", 3.58, -7.19, 7.17], ["Cu", 16.15, -3.59, 8.99], ["Ag", 16.22, -10.78, -1.8], ["Ag", 8.97, -7.16, -5.4], ["Ag", 10.73, -10.76, -0.08], ["Ag", 14.41, -7.15, 0.01], ["Ag", 12.63, -10.75, 1.86], ["Ag", 7.13, -3.66, -7.16], ["Ag", 5.39, -9.01, -3.6], ["Ag", 14.37, 0.02, -3.57], ["Ag", 14.37, 0.0, 0.0], ["Ag", 7.21, -1.78, -1.8], ["Ag", 7.15, -3.59, 3.54], ["Ag", 9.02, -3.61, 5.44]]}, "run_times": ["relaxations with the learned potential PET-MAD, and not DFT, 4 runs (208 atoms): 22 to 42 s each on 4 vCPUs (AMD EPYC, Intel Xeon).", "PBEsol relaxation, in VASP, 5 runs (208 atoms): 903 to 3,139 s each on 32 vCPUs (AMD EPYC, Intel Xeon).", "r²SCAN single point with optical matrix elements, in VASP, 6 runs (208 atoms): 2,275 to 5,727 s each on 32 vCPUs (AMD EPYC, Intel Xeon).", "PBEsol single point with optical matrix elements, in VASP, 6 runs (208 atoms): 2,152 to 3,635 s each on 32 vCPUs (AMD EPYC, Intel Xeon).", "LDA single point with optical matrix elements, in VASP, 6 runs (208 atoms): 2,284 to 5,624 s each on 32 vCPUs (AMD EPYC, Intel Xeon)."]}